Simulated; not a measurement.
{"formula": "Al2O3", "space_group": "R-3c", "property": "a dopant's or impurity's charge states, levels and formation energy", "of": {"defect": "interstitial Zn"}, "series": ["Guests between the atoms in Al2O3 (R-3c)", "Zn between the atoms in different crystals"], "results": {"r²SCAN": {"method": {"name": "r²SCAN supercell at one k-point, searched from several starting structures in PBEsol, with more supplied afterwards, corrected for its size, and set against HSE06's band edges, with the energies of the states that are stable or nearly so from a larger supercell of 190 atoms", "program": "VASP 6.6.1 for the supercells and the alignment of the band edges, and our DFT code for the host's permittivities, gap in HSE06 and competing phases, with our own scripts for the search, the relaxations and the size correction", "known_error": "As it's run here, against 10 measured levels of interstitials (all in Si or Ge), this method was 0.08 eV off on average, or 7% of the gap (18% at worst), where guessing mid-gap is 27% off. Any that it didn't find in the gap (2) count as at its edge. That passed our mark. The tests of the method as it's run here weren't blind: the calculation, and our rules for which values count, were refined after results on those cases had been seen, though nothing was fitted to them. Formation energies were checked only for 8 interstitial 3d metals in Si, and were 0.43 eV (16%) from measured ones on average, and mostly too low.", "formation_energies": "They are VASP's, all lowered by 0.17 eV, which is our DFT code's difference from it on single points at a charge of +2, each with its own elements. That is because VASP's PAW files here are lighter."}, "values": {"host_band_gap_in_HSE06_eV": 8.11, "stable_charges": [2, 0, -4], "transition_levels": [{"charges": "+2/0", "above_valence_band_eV": 6.68, "below_conduction_band_eV": 1.43}, {"charges": "0/-4", "above_valence_band_eV": 7.56, "below_conduction_band_eV": 0.55}], "formation_energy_with_fermi_level_at_valence_band_top_eV": {"+2": -2.84, "+1": 3.95, "0": 10.52, "-1": 18.27, "-2": 25.88, "-3": 33.34, "-4": 40.75}, "formation_energy_with_fermi_level_in_mid_gap_eV": 5.27, "growth_for_these_energies": {"favours_the_defect": "most", "chemical_potentials_from_elements_at_0_K_eV": {"Zn": 0.0}, "in_equilibrium_with": ["elemental Zn"]}, "capture_of_a_carrier": {"charge_before": 0, "captures": "hole", "zero_phonon_line_eV": 6.57, "relaxation_energy_eV": 1.64, "mean_phonon_energy_meV": 77, "huang_rhys_factor": 21.3, "classical_barrier_to_nonradiative_capture_eV": 3.71, "emission_peak_if_radiative_eV": 4.93, "emission_width_at_300_K_eV": 0.88}}, "bader_charges": {"method": "Bader's partition of r²SCAN's density in our DFT code, on VASP's structures and spins, in units of e. They are usually much smaller than formal charges.", "by_the_cell's_charge": {"+2": {"guest": 1.26, "nearest_neighbours": [{"element": "Al", "count": 2, "mean_charge": 2.59, "in_the_perfect_crystal": 2.6}, {"element": "O", "count": 6, "mean_charge": -1.66, "in_the_perfect_crystal": -1.73}]}, "0": {"guest": 0.07, "nearest_neighbours": [{"element": "Al", "count": 2, "mean_charge": 2.5, "in_the_perfect_crystal": 2.6}, {"element": "O", "count": 6, "mean_charge": -1.7, "in_the_perfect_crystal": -1.73}]}, "−4": {"guest": -2.68, "nearest_neighbours": [{"element": "Al", "count": 5, "mean_charge": 2.48, "in_the_perfect_crystal": 2.6}, {"element": "O", "count": 1, "mean_charge": -1.72, "in_the_perfect_crystal": -1.73}]}}}, "second_code": {"method": "Our DFT code repeated the stable states in r²SCAN as single points on VASP's structures and spins, with its own PAW files and its own energies of the elements. It then searched each for a lower electronic state, with the spin free and the atoms held. The structures, the band edges, any change in a larger supercell and any hydrogen-like estimate are taken from the first calculation, so those aren't checked.", "levels_above_valence_band": {"(+2/0)": {"VASP_eV": 6.68, "dft_eV": 6.71, "difference_as_percent_of_the_gap": 0.4}, "(0/−4)": {"VASP_eV": 7.56, "dft_eV": 7.52, "difference_as_percent_of_the_gap": -0.4}}, "formation_energy_from_the_elements_in_mid_gap": {"VASP_eV": 5.44, "dft_eV": 5.27, "difference_as_percent": -3.1}, "search_by_charge": {"+2": "It found no state more than 0.05 eV lower.", "0": "It found no state more than 0.05 eV lower.", "−4": "It found no state more than 0.05 eV lower."}}, "g0w0": {"method": "Our DFT code ran G₀W₀ from r²SCAN, without spin–orbit coupling, on the host's own cell, with a k-mesh of 3×3×3, and on the defect's closed shells, with the supercell's 80 sites and one k-point. A closed shell's quasiparticle gives the level with the atoms held, and our own code corrects that for the cell's size, taking its charge as a point. VASP's energy of the relaxation that follows is added where an electron leaves, and subtracted where one arrives. A level that takes several electrons at once is the mean of its steps. These levels weren't converged in the cell's size or checked against measurements, and a d or f level can depend strongly on the functional from which G₀W₀ starts.", "host's_gap_eV": 9.68, "levels": {"(+2/0)": {"r²SCAN's_level_as_percent_of_HSE06's_gap": 82, "G₀W₀'s_level_above_its_valence_band_eV": 7.56, "as_percent_of_its_gap": 78, "steps": [{"from_charge": 2, "to_charge": 1, "G₀W₀'s_level_with_the_atoms_held_eV": 9.38, "r²SCAN's_relaxation_energy_in_the_first_supercell_eV": 1.43, "change_in_a_larger_supercell_eV": -0.12}, {"from_charge": 0, "to_charge": 1, "G₀W₀'s_level_with_the_atoms_held_eV": 5.87, "r²SCAN's_relaxation_energy_in_the_first_supercell_eV": 1.63, "change_in_a_larger_supercell_eV": -0.21}]}, "(0/−4)": {"r²SCAN's_level_as_percent_of_HSE06's_gap": 93, "G₀W₀'s_level_above_its_valence_band_eV": 8.36, "as_percent_of_its_gap": 86, "steps": [{"from_charge": 0, "to_charge": -1, "G₀W₀'s_level_with_the_atoms_held_eV": 10.46, "r²SCAN's_relaxation_energy_in_the_first_supercell_eV": 1.79, "change_in_a_larger_supercell_eV": 0.16}, {"from_charge": -2, "to_charge": -1, "G₀W₀'s_level_with_the_atoms_held_eV": 7.07, "r²SCAN's_relaxation_energy_in_the_first_supercell_eV": 1.26, "change_in_a_larger_supercell_eV": -0.1}, {"from_charge": -2, "to_charge": -3, "G₀W₀'s_level_with_the_atoms_held_eV": 10.96, "r²SCAN's_relaxation_energy_in_the_first_supercell_eV": 2.6, "change_in_a_larger_supercell_eV": -0.04}, {"from_charge": -4, "to_charge": -3, "G₀W₀'s_level_with_the_atoms_held_eV": 7.19, "r²SCAN's_relaxation_energy_in_the_first_supercell_eV": 1.22, "change_in_a_larger_supercell_eV": -0.34}]}}}}, "HSE06": {"method": {"name": "HSE06 supercell at one k-point, with the atoms relaxed from where r²SCAN left them after a search in PBEsol, and also from where the other hybrid did, and from the structures that were supplied afterwards, and corrected for its size, with r²SCAN's changes of energy in a larger supercell of 190 atoms", "program": "Our DFT code, after the semilocal runs in VASP 6.6.1, with our own scripts for the search, the relaxations and the size correction", "known_error": "As it's run here, against 9 measured levels of interstitials (all in Si or Ge), this method was 0.13 eV off on average, or 12% of the gap (28% at worst), where guessing mid-gap is 26% off. Any that it didn't find in the gap (2) count as at its edge. That missed our pass mark, since it lacked over a fifth of the levels. It gave no value for 1 more. The tests of the method as it's run here weren't blind: the calculation, and our rules for which values count, were refined after results on those cases had been seen, though nothing was fitted to them."}, "values": {"host_band_gap_eV": 8.12, "stable_charges": [2, 0, -4], "transition_levels": [{"charges": "+2/0", "above_valence_band_eV": 6.58, "below_conduction_band_eV": 1.54}, {"charges": "0/-4", "above_valence_band_eV": 7.46, "below_conduction_band_eV": 0.66}]}}, "DD-RSH-CAM": {"method": {"name": "DD-RSH-CAM supercell at one k-point, with the atoms relaxed from where r²SCAN left them after a search in PBEsol, and also from where the other hybrid did, and from the structures that were supplied afterwards, and corrected for its size, with r²SCAN's changes of energy in a larger supercell of 190 atoms", "program": "Our DFT code, after the semilocal runs in VASP 6.6.1, with our own scripts for the search, the relaxations and the size correction", "known_error": "As it's run here, against 9 measured levels of interstitials (all in Si or Ge), this method was 0.23 eV off on average, or 20% of the gap (54% at worst), and mostly too high, where guessing mid-gap is 26% off. Any that it didn't find in the gap (2) count as at its edge. That missed our pass mark, since it lacked over a fifth of the levels. It gave no value for 1 more. The tests of the method as it's run here weren't blind: the calculation, and our rules for which values count, were refined after results on those cases had been seen, though nothing was fitted to them."}, "values": {"host_band_gap_eV": 9.99, "stable_charges": [2, 0, -4], "transition_levels": [{"charges": "+2/0", "above_valence_band_eV": 7.97, "below_conduction_band_eV": 2.02}, {"charges": "0/-4", "above_valence_band_eV": 8.83, "below_conduction_band_eV": 1.16}]}}}, "agreement": "The functionals r²SCAN, HSE06 and DD-RSH-CAM agree that this defect can turn positive (a donor level) or negative (an acceptor level), and that it is stable at a charge of +2, 0 and −4. A level counts here however deep it is, and needn't dope the crystal. Of the levels that can be compared, (0/−4) differs most: r²SCAN, HSE06 and DD-RSH-CAM put it 93%, 92% and 88% of the way up their gaps, and differ by 5% of the gap. These results aren't independent: they share the structures that were supplied, the hybrids otherwise start from r²SCAN's structures and spins, or from each other's, and try no other charge, and r²SCAN takes HSE06's band edges.", "formation_energy_from_the_elements_in_mid_gap": {"about": "The guest comes from its element at 0 K, and any atom that it replaces returns to its own, so no compound limits their chemical potentials. The Fermi level is in the middle of HSE06's gap, and each method has its own lowest charge there. The elements have r²SCAN's structures and magnetic orders in each method, but for weak moments and moves worth under 0.05 eV, and any change that r²SCAN found in a larger supercell is added in each. Unless it's noted otherwise, the r²SCAN and rev-vdW-DF2 values are VASP's, shifted by our DFT code's difference from it on single points in r²SCAN. The HSE06 value comes from the same code and supercells as its levels, with no dispersion forces. The rev-vdW-DF2 value comes from single points in VASP on r²SCAN's structures and spins, at each charge within 0.5 eV of the lowest in r²SCAN. HSE06's and rev-vdW-DF2's formation energies haven't been checked against measurements.", "r²SCAN": {"program": "VASP, shifted towards our DFT code", "charge": 2, "energy_eV": 5.27}, "HSE06": {"program": "our DFT code", "charge": 2, "energy_eV": 5.42, "by_charge_with_fermi_level_at_valence_band_top_eV": {"+2": -2.7, "0": 10.46, "−4": 40.31}}, "rev-vdW-DF2": {"program": "VASP, shifted towards our DFT code", "charge": 2, "energy_eV": 5.55}, "agreement": {"on_the_sign": "they agree", "spread_eV": 0.28, "spread_as_percent_of_the_mean_size": 5}}, "explaining_quantities": {"about": "These are for the first supercell, and the charges that came out stable, except those whose energy is only an estimate. Each functional relaxes from the last one's structure, and stops once it's predicted to gain under 8 meV more (16 in r²SCAN, after its first step), so distances may be a few hundredths of an Å off its own minimum, or still the last one's. One k-point can split bonds that should be equal, by as much as 6% for a soft centre in a narrow gap, and so a splitting of that size doesn't show a real distortion. A guest's move off its site may be false too. Orbitals are Kohn–Sham ones at the supercell's one k-point, which misses the band edges, and count from that functional's own valence-band top with no correction for the cell's charge, so they aren't transition levels. The nearest atoms needn't all be bonded.", "host_band_edges_on_r²SCAN's_structure_with_the_mean_potentials_aligned": {"r²SCAN": {"valence_band_top_eV": 0.0, "conduction_band_bottom_eV": 7.15}, "HSE06": {"valence_band_top_eV": -0.88, "conduction_band_bottom_eV": 7.23}}, "host_static_permittivity_in_r²SCAN_principal_values": [9.4, 9.4, 11.4], "r²SCAN": {"moments_and_shares": "within VASP's atomic spheres", "by_charge": {"+2": {"nearest_atoms_Å": {"O": [1.99, 1.99, 1.99, 1.99, 1.99, 1.99], "Al": [2.26, 2.26]}, "largest_move_of_a_host_atom_Å": 0.34, "the_cell's_moment_μB": 0, "highest_filled_orbital": {"eV": -0.06, "percent_on_the_guest": 21}, "lowest_empty_orbital": {"eV": 7.52, "percent_on_the_guest": 16}}, "0": {"nearest_atoms_Å": {"O": [1.99, 2.1, 2.13, 2.29, 2.31, 2.43], "Al": [2.09, 2.35]}, "largest_move_of_a_host_atom_Å": 0.49, "the_cell's_moment_μB": 0, "highest_filled_orbital": {"eV": 5.34, "percent_on_the_guest": 36}, "lowest_empty_orbital": {"eV": 7.96, "percent_on_the_guest": 10}}, "-4": {"nearest_atoms_Å": {"Al": [2.1, 2.12, 2.17, 2.22, 2.54], "O": [2.51]}, "largest_move_of_a_host_atom_Å": 3.07, "the_cell's_moment_μB": 0, "highest_filled_orbital": {"eV": 5.13, "percent_on_the_guest": 40}, "lowest_empty_orbital": {"eV": 6.76, "percent_on_the_guest": 39}}}}, "HSE06": {"moments_and_shares": "Hirshfeld's and Voronoi's, in our DFT code", "by_charge": {"+2": {"nearest_atoms_Å": {"O": [1.99, 1.99, 1.99, 1.99, 1.99, 1.99], "Al": [2.27, 2.27]}, "largest_move_of_a_host_atom_Å": 0.35, "the_cell's_moment_μB": 0, "highest_filled_orbital": {"eV": -0.18, "percent_on_the_guest": 5}, "lowest_empty_orbital": {"eV": 8.58, "percent_on_the_guest": 8}}, "0": {"nearest_atoms_Å": {"O": [2.08, 2.11, 2.12, 2.23, 2.23, 2.28], "Al": [2.11, 2.38]}, "largest_move_of_a_host_atom_Å": 0.43, "the_cell's_moment_μB": 0, "highest_filled_orbital": {"eV": 5.73, "percent_on_the_guest": 25}, "lowest_empty_orbital": {"eV": 9.02, "percent_on_the_guest": 4}}, "-4": {"nearest_atoms_Å": {"Al": [2.12, 2.12, 2.16, 2.24, 2.55], "O": [2.49]}, "largest_move_of_a_host_atom_Å": 3.07, "the_cell's_moment_μB": 0, "highest_filled_orbital": {"eV": 5.42, "percent_on_the_guest": 29}, "lowest_empty_orbital": {"eV": 7.8, "percent_on_the_guest": 29}}}}, "DD-RSH-CAM": {"moments_and_shares": "Hirshfeld's and Voronoi's, in our DFT code", "by_charge": {"+2": {"nearest_atoms_Å": {"O": [1.97, 1.97, 1.97, 1.98, 1.98, 1.98], "Al": [2.28, 2.28]}, "largest_move_of_a_host_atom_Å": 0.36, "the_cell's_moment_μB": 0, "highest_filled_orbital": {"eV": -0.22, "percent_on_the_guest": 2}, "lowest_empty_orbital": {"eV": 10.65, "percent_on_the_guest": 4}}, "0": {"nearest_atoms_Å": {"O": [2.06, 2.12, 2.13, 2.2, 2.21, 2.28], "Al": [2.13, 2.41]}, "largest_move_of_a_host_atom_Å": 0.47, "the_cell's_moment_μB": 0, "highest_filled_orbital": {"eV": 6.27, "percent_on_the_guest": 25}, "lowest_empty_orbital": {"eV": 11.0, "percent_on_the_guest": 3}}, "-4": {"nearest_atoms_Å": {"Al": [2.15, 2.2, 2.24, 2.34, 2.35], "O": [2.55, 2.68]}, "largest_move_of_a_host_atom_Å": 2.94, "the_cell's_moment_μB": 0, "highest_filled_orbital": {"eV": 5.79, "percent_on_the_guest": 28}, "lowest_empty_orbital": {"eV": 9.39, "percent_on_the_guest": 27}}}}}, "structure": {"host": {"relaxed_in": "r²SCAN", "relaxed_by": "our DFT code", "cell": {"a": 4.759, "c": 12.996}, "sites": [["Al", "12c", 0, 0, 0.1481], ["O", "18e", 0.3064, 0, 0.25]], "starting_structure": "a measured one from the Crystallography Open Database"}, "defect_in_r²SCAN": {"supercell_vectors_Å": [[-4.759, -8.244, 0.0], [-9.519, 0.0, 0.0], [-4.759, -2.748, -8.664]], "the_16_nearest_atoms_from_the_guest_by_charge_Å": {"+2": [["O", -0.86, -1.38, -1.14], ["O", -1.63, 0.06, 1.14], ["O", 0.77, -1.44, 1.14], ["O", -0.76, 1.45, -1.13], ["O", 1.63, -0.06, -1.14], ["O", 0.87, 1.39, 1.14], ["Al", 0.0, 0.0, 2.26], ["Al", 0.01, 0.0, -2.26], ["Al", 0.0, -2.82, -0.26], ["Al", 2.44, -1.41, 0.26], ["Al", -2.45, -1.41, 0.26], ["Al", -2.44, 1.42, -0.26], ["Al", 2.45, 1.41, -0.26], ["Al", 0.01, 2.83, 0.26], ["O", -1.44, -2.72, 1.07], ["O", -3.08, -0.11, -1.06]], "0": [["O", 1.46, -0.18, -1.34], ["Al", -0.35, -0.21, 2.04], ["O", -0.96, 1.33, -1.32], ["O", 0.94, 1.67, 0.92], ["O", -1.1, -1.52, -1.3], ["O", 0.72, -1.97, 0.97], ["Al", -0.23, -0.15, -2.33], ["O", -2.2, -0.07, 1.03], ["Al", 2.25, 1.36, -0.4], ["Al", 2.24, -1.57, 0.11], ["Al", -0.19, 2.73, 0.08], ["Al", -2.62, 1.22, -0.38], ["Al", -0.16, -2.93, -0.39], ["O", 2.87, -0.01, 0.89], ["Al", -2.63, -1.53, 0.09], ["O", -1.83, 2.47, 0.9]], "-4": [["Al", 0.56, 1.6, 1.24], ["Al", -2.03, -0.02, -0.62], ["Al", 0.42, -1.76, -1.2], ["Al", 0.77, -1.18, 1.71], ["O", 1.51, 0.05, -2.0], ["Al", 2.51, -0.18, -0.3], ["O", -1.11, 1.33, -2.14], ["O", 2.28, 1.58, 0.21], ["O", -1.1, -1.42, -2.19], ["O", -1.02, -1.47, 2.28], ["O", -0.4, 2.89, 0.23], ["O", 1.24, 0.27, 2.68], ["O", -0.23, -2.97, 0.02], ["O", 2.57, -0.96, 1.3], ["O", -2.65, 1.53, 0.18], ["O", -0.96, 1.49, 2.51]]}}}, "notes": {"on all the methods": ["Charges from +2 to −4 were calculated, in a supercell of 80 atoms whose images lie 9.5 Å apart. There, at one mean-value k-point, away from Γ, VASP relaxed 79 defect structures with PBEsol, and then, with r²SCAN, the best at each charge that the defect held. A relaxation stops, often at its first step in the second functional, once it is predicted to gain under 4 meV more in the first or 8 meV in the second (16 after its first step), and that gain is counted. One that runs out of steps may have up to 50 meV left. The size correction (after Kumagai and Oba) uses a static permittivity of 9.4 to 11.4 by axis. Of the structures in PBEsol, 56 began from random places, at charges of +2, +1, 0, −1, −2 and −4, and one of these came to no usable end. Where PBEsol left other forms near the best there, the lowest few were relaxed in r²SCAN too. Last, eight in PBEsol began from the best structure of a nearby charge. That stage found no clearly lower state that is counted. After all that, two more structures were supplied, since other runs of ours suggested a lower state or a further stable charge. At −3 and −4 there were two that we had reached by relaxations, at this charge or others, from a structure that our searches by DFT had found for another guest in this crystal. Each was relaxed in r²SCAN in the first supercell and, if it was sound there, in the larger one, which decides. That lowered r²SCAN's own state by 1.37 eV at −3 and 1.74 eV at −4. Each form that we had reached so was also tried in PBEsol at any nearby charge where it seemed promising, and only the best were supplied.", "But for what was supplied, only its likeliest places and some random ones were calculated, so a lower one may have been missed.", "A guest that takes a host atom's site, and leaves that atom between the others, can count as this defect too, but the search often misses such forms. The values aren't compared with those of the two as separate defects, which may cost less.", "At a charge of −4 it has in effect taken one O's site in the first supercell, so the atom without a site is the host's.", "Only the nearest neighbours are listed, so longer bonds may be left out.", "Every value leaves out spin–orbit coupling, which in r²SCAN hardly changes the host's gap.", "The host was relaxed with its symmetry kept. On a coarser k-mesh that both codes took, VASP's gap with the supercell's PAW files differs from our DFT code's in HSE06 by −0.025 eV (−0.3%), and in DD-RSH-CAM by −0.117 eV (−1.2%). The conduction-band bottom is set by our DFT code's gap, so depths below it from VASP's cells would change by as much against VASP's own.", "DD-RSH-CAM's share of exact exchange comes from the electronic permittivity in r²SCAN, and wasn't made self-consistent. Fitted to the screening in the random-phase approximation on r²SCAN's bands, its inverse range is 1.56 Å⁻¹.", "The search can still miss a lower structure. In 91 settled defects of a random sample, twelve further random starting structures at each charge that they held lowered the least energy at some Fermi level by over 0.1 eV in 11, in r²SCAN's first supercell. The median of those falls was 0.4 eV (17% of the gap), and the largest 1.9 eV. Counting unstable charges too, 27 of 424 states fell by over 0.1 eV. This record's values include no such further random structures.", "To scale any error here, 0.1 eV is 1.2% of this crystal's gap in HSE06. The tests and other runs of ours that the methods' notes cite mostly used earlier builds of the programs."], "on r²SCAN": ["Aligned by the mean electrostatic potential, HSE06's valence-band top lies 0.88 eV below r²SCAN's, and its conduction-band bottom 0.07 eV above r²SCAN's, whose gap is 7.15 eV with the supercell's settings. Unless it is said below, a deep level stays put while those edges move, so its depth changes by that edge's shift.", "With r²SCAN, VASP also relaxed the states that are stable or nearly so in a larger supercell, of 190 atoms whose images lie 12.7 Å apart, and corrected them likewise. That changed their energies by −0.01 eV at +2, −0.13 eV at +1, −0.33 eV at 0, −0.17 eV at −1, −0.28 eV at −2, −0.32 eV at −3 and −0.65 eV at −4. The results include those changes, while the structures are the first cell's. Any other charge takes the change of the nearest one that was repeated. Counting from the valence-band top, the first cell alone gave (+2/0) at 6.84 eV; (0/−1) at 7.60 eV; (−1/−3) at 7.60 eV; (−3/−4) at 7.74 eV. A still larger cell might move (+2/0) by up to as much again, either way.", "The level (+2/0) takes more than one electron at once (negative U), and there the charge +1 lies 0.11 eV higher. The level (0/−4) takes more than one electron at once (negative U), and there the charge −1 lies 0.20 eV higher, −2 lies 0.24 eV higher and −3 lies 0.15 eV higher.", "At a charge of +2, it has 6 O at 1.99 Å and 2 Al at 2.26 Å. At a charge of 0, it has 6 O at 1.99 to 2.43 Å and 2 Al at 2.09 to 2.35 Å. At a charge of −4, it has 5 Al at 2.10 to 2.54 Å and 1 O at 2.51 Å, and one O atom has moved 3.1 Å away from it.", "At a charge of −2 it or the atoms near it can rearrange, but the best such structure that was found misses being stable by 0.24 eV where it comes nearest: it has 2 O at 2.00 to 2.18 Å and 3 Al at 2.11 to 2.32 Å, and one O atom has moved 1.3 Å away from it.", "At a charge of 0 the defect can capture a hole from the valence-band top, which frees 6.57 eV. The atoms then move, by 2.8 amu^½ Å in mass-weighted distance, and give 1.64 eV to phonons, so the emission peaks at 4.93 eV. That relaxation includes its change of +0.01 eV from the first supercell to the larger one in r²SCAN, since that cell changed the two charges' energies unequally. Of the first supercell's 1.63 eV, 0.50 eV is the correction for the cell's size, mostly for the ions' polarisation beyond it. The motion and its forces are only those within the cell. By the forces that set off that motion, the phonons' mean energy is 77 meV, and so the Huang–Rhys factor is 21. That makes the band 0.84 eV wide at half its height in the cold, and 0.88 eV at 300 K. The two states' parabolas cross 3.7 eV up, which is the classical barrier to capture without light. Any error in HSE06's gap passes into these energies. This capture is at the level (+1/0), 6.57 eV above the valence-band top and 1.54 eV below the conduction-band bottom. That isn't among the levels above, since the state at a charge of +1 misses being stable by 0.11 eV where it comes nearest. In that state, with one unpaired electron and 92% of the atoms' spin on one Zn, one Al and three O, it has 6 O at 2.04 to 2.15 Å and 2 Al at 2.15 to 2.32 Å. Stiff modes rule the phonons' mean energy, so the Huang–Rhys factor is a lower bound. The hole is taken from its band's edge, though by this method it first traps itself in this crystal, by 0.80 eV, which would lower the zero-phonon line by as much. In our tests of an earlier version of this method in GaN, emission peaks were 0.15 to 0.9 eV too low, or 4 to 26% of its gap.", "With the Fermi level less than 1.42 eV above the valence-band top its energy is below zero, so it would form until it had pushed the Fermi level back.", "The size correction reaches 2.2 eV in the first supercell, so the energy at a charge of −4 is less sure. HSE06 often makes so wide a gap too narrow, by a few tenths of an eV or, in the widest, by over 2 eV, so levels may lie further from one edge or both than is given, and one just inside the true gap may be missed. The edges' error also passes into the formation energies of charged states, and of those with a shallow or localised carrier.", "The chemical potentials rest on energies at 0 K in r²SCAN, by our DFT code, of the elements, the host and any competing phases, each relaxed within its symmetry and searched for lower magnetic states in small cells. Those phases were picked from lists of known and predicted crystals by earlier calculations and learned potentials' estimates, so one may have been missed. Unmeasured cells that seem to be only the host with a little of the guest weren't counted."], "on HSE06": ["Our DFT code then relaxed the perfect cell and eleven of the defect's structures in HSE06, on the same lattice. The perfect cell's atoms hardly moved. The valence-band top and the gap of 8.12 eV are HSE06's by our DFT code for the crystal's own cell, whose atoms were relaxed likewise, but on a k-mesh and with its symmetry kept. That widened the gap by 0.01 eV.", "At each structure's end our DFT code searched for a lower electronic state, with the net spin free. The atoms were held in that search, so it can miss a state that is lower only once they have moved. For the states that count it found none more than 0.03 eV lower.", "At a charge of −4 the defect was also relaxed from the structure and spin that it has in DD-RSH-CAM, which gave a lower state than it had until then. At a charge of 0 the defect was also relaxed from the structure and spin that it has in DD-RSH-CAM, which gave the state that counts, whose gain on relaxing is from there. Last, this hybrid relaxed the defect straight from each supplied structure. At −3 and −4 that gave the state that counts, whose gain on relaxing is from there.", "With r²SCAN, VASP also relaxed the states that are stable or nearly so in a larger supercell, of 190 atoms whose images lie 12.7 Å apart, and corrected them likewise. That changed their energies by −0.01 eV at +2, −0.13 eV at +1, −0.33 eV at 0, −0.17 eV at −1, −0.28 eV at −2, −0.32 eV at −3 and −0.65 eV at −4. HSE06 wasn't run in that cell, and its energies at those charges are given the same changes. A still larger cell might move a level by up to as much again, either way. Any other charge takes the change of the nearest one that was repeated.", "As the Fermi level rises through the gap, the defect's charge goes from +2 to 0, then −4. (+2/0) lies 6.58 eV above the valence-band top and 1.54 eV below the conduction-band bottom. It takes more than one electron at once (negative U), and there the charge +1 lies 0.20 eV higher. (0/−4) lies 7.46 eV above the valence-band top and 0.66 eV below the conduction-band bottom. It takes more than one electron at once (negative U), and there the charge −1 lies 0.32 eV higher, −2 lies 0.22 eV higher and −3 lies 0.31 eV higher.", "Counting from the valence-band top, the study from r²SCAN's energies, in HSE06's gap of 8.11 eV on r²SCAN's structure, has (+2/0) at 6.68 eV; (0/−4) at 7.56 eV.", "At a charge of +2, it has 6 O at 1.99 Å and 2 Al at 2.27 Å. At a charge of 0, it has 6 O at 2.08 to 2.28 Å and 2 Al at 2.11 to 2.38 Å. At a charge of −4, it has 5 Al at 2.12 to 2.55 Å and 1 O at 2.49 Å, and one O atom has moved 3.1 Å away from it.", "At a charge of −2 it can rearrange, but the best such structure that was found misses being stable by 0.22 eV where it comes nearest: it has 2 O at 1.98 to 2.16 Å and 3 Al at 2.14 to 2.34 Å, and one O atom has moved 1.3 Å away from it.", "The defect's own relaxation in HSE06 gained 0.00 eV at +2, 0.03 eV at +1, 0.06 eV at 0, 0.03 eV at −1, 0.03 eV at −2, 0.01 eV at −3 and 0.02 eV at −4.", "The following capture's numbers are only for information, and aren't settled, since one of its two states isn't counted as stable. At a charge of 0 the defect can capture a hole from the valence-band top, which frees 6.39 eV. The atoms then move, by 1.7 amu^½ Å in mass-weighted distance, and give 1.54 eV to phonons, so the emission peaks at 4.84 eV. That relaxation includes its change of +0.01 eV from the first supercell to the larger one in r²SCAN, since that cell changed the two charges' energies unequally. Of the first supercell's 1.53 eV, 0.48 eV is the correction for the cell's size, mostly for the ions' polarisation beyond it. The motion and its forces are only those within the cell. By the forces that set off that motion, the phonons' mean energy is 78 meV, and so the Huang–Rhys factor is 20. That makes the band 0.82 eV wide at half its height in the cold, and 0.86 eV at 300 K. The two states' parabolas cross 3.8 eV up, which is the classical barrier to capture without light. Any error in HSE06's gap passes into these energies. This capture is at the level (+1/0), 6.39 eV above the valence-band top and 1.73 eV below the conduction-band bottom. That isn't among the levels above, since the state at a charge of +1 misses being stable by 0.20 eV where it comes nearest. In that state, with one unpaired electron and 84% of the atoms' spin on one Zn, one Al and three O, it has 6 O at 2.03 to 2.14 Å and 2 Al at 2.18 to 2.34 Å.", "HSE06 often makes so wide a gap too narrow, by a few tenths of an eV or, in the widest, by over 2 eV, so levels may lie further from one edge or both than is given, and one just inside the true gap may be missed."], "on DD-RSH-CAM": ["Our DFT code then relaxed the perfect cell and eleven of the defect's structures in DD-RSH-CAM, on the same lattice. The perfect cell's atoms hardly moved. The valence-band top and the gap of 9.99 eV are DD-RSH-CAM's by our DFT code for the crystal's own cell, whose atoms were relaxed likewise, but on a k-mesh and with its symmetry kept. That widened the gap by 0.01 eV. DD-RSH-CAM's share of exact exchange falls from 100% at short range to 32% at long range, which is the inverse of the crystal's electronic permittivity, and is half way between at 0.3 Å.", "At each structure's end our DFT code searched for a lower electronic state, with the net spin free. The atoms were held in that search, so it can miss a state that is lower only once they have moved. For the states that count it found none more than 0.03 eV lower.", "At a charge of −4 the defect was also relaxed from the structure and spin that it has in HSE06, which gave no clearly lower state that it holds tightly. At a charge of 0 the defect was also relaxed from the structure and spin that it has in HSE06, which gave no clearly lower state that it holds tightly. Last, this hybrid relaxed the defect straight from each supplied structure. At −3 and −4 that gave the state that counts, whose gain on relaxing is from there.", "With r²SCAN, VASP also relaxed the states that are stable or nearly so in a larger supercell, of 190 atoms whose images lie 12.7 Å apart, and corrected them likewise. That changed their energies by −0.01 eV at +2, −0.13 eV at +1, −0.33 eV at 0, −0.17 eV at −1, −0.28 eV at −2, −0.32 eV at −3 and −0.65 eV at −4. DD-RSH-CAM wasn't run in that cell, and its energies at those charges are given the same changes. A still larger cell might move a level by up to as much again, either way. Any other charge takes the change of the nearest one that was repeated.", "As the Fermi level rises through the gap, the defect's charge goes from +2 to 0, then −4. (+2/0) lies 7.97 eV above the valence-band top and 2.02 eV below the conduction-band bottom. It takes more than one electron at once (negative U), and there the charge +1 lies 0.18 eV higher. (0/−4) lies 8.83 eV above the valence-band top and 1.16 eV below the conduction-band bottom. It takes more than one electron at once (negative U), and there the charge −1 lies 0.54 eV higher, −2 lies 0.42 eV higher and −3 lies 0.62 eV higher.", "Counting from the valence-band top, the study from r²SCAN's energies, in HSE06's gap of 8.1 eV, has (+2/0) at 6.68 eV; (0/−4) at 7.56 eV. That puts (+2/0) 1.43 eV and (0/−4) 0.55 eV below HSE06's conduction-band bottom.", "At a charge of +2, it has 6 O at 1.98 Å and 2 Al at 2.28 Å. At a charge of 0, it has 6 O at 2.06 to 2.28 Å and 2 Al at 2.13 to 2.41 Å. At a charge of −4, it has 5 Al at 2.15 to 2.35 Å and 1 O at 2.55 Å, and one O atom has moved 2.9 Å away from it.", "At a charge of −2 it can rearrange, but the best such structure that was found misses being stable by 0.42 eV where it comes nearest: it has 2 O at 1.96 to 2.14 Å and 3 Al at 2.15 to 2.36 Å, and one O atom has moved 1.4 Å away from it.", "The defect's own relaxation in DD-RSH-CAM gained 0.01 eV at +2, 0.12 eV at +1, 0.26 eV at 0, 0.16 eV at −1, 0.16 eV at −2, 0.16 eV at −3 and 0.29 eV at −4.", "The following capture's numbers are only for information, and aren't settled, since one of its two states isn't counted as stable. At a charge of 0 the defect can capture a hole from the valence-band top, which frees 7.79 eV. The atoms then move, by 1.7 amu^½ Å in mass-weighted distance, and give 1.65 eV to phonons, so the emission peaks at 6.14 eV. That relaxation includes its change of +0.01 eV from the first supercell to the larger one in r²SCAN, since that cell changed the two charges' energies unequally. Of the first supercell's 1.64 eV, 0.50 eV is the correction for the cell's size, mostly for the ions' polarisation beyond it. The motion and its forces are only those within the cell. By the forces that set off that motion, the phonons' mean energy is 80 meV, and so the Huang–Rhys factor is 21. That makes the band 0.86 eV wide at half its height in the cold, and 0.90 eV at 300 K. The two states' parabolas cross 5.7 eV up, which is the classical barrier to capture without light. Any error in DD-RSH-CAM's gap passes into these energies. This capture is at the level (+1/0), 7.79 eV above the valence-band top and 2.20 eV below the conduction-band bottom. That isn't among the levels above, since the state at a charge of +1 misses being stable by 0.18 eV where it comes nearest. In that state, with one unpaired electron and 86% of the atoms' spin on one Al, one Zn and three O, it has 6 O at 2.05 to 2.12 Å and 2 Al at 2.19 to 2.36 Å.", "In our tests on oxides of Zn, Cd or main-group metals, DD-RSH-CAM's gap was usually wider than the measured one, in nine of them by 0.7 eV on average. So this gap may be too wide, and levels may lie nearer one edge or both than is given."]}, "run_times": ["HSE06 single point, with a search for lower states, in our DFT code (80 atoms): 145 s on 8 vCPUs (AMD EPYC).", "HSE06 relaxation, with a search for lower states, in our DFT code, 7 runs (80 to 81 atoms): 60 to 1,061 s each on 8 vCPUs (AMD EPYC, Intel Xeon).", "HSE06 band edges of the host in our DFT code (10 atoms): 10 s on 16 vCPUs (AMD EPYC).", "HSE06 relaxation of the host's own cell in our DFT code (10 atoms): 27 s on 8 vCPUs (Intel Xeon).", "HSE06 band edges of the host in our DFT code (10 atoms): 23 s on 8 vCPUs (AMD EPYC).", "HSE06 relaxation, with a search for lower states, in our DFT code, 3 runs (81 atoms): 13 to 38 s each on one H200.", "DD-RSH-CAM single point, with a search for lower states, in our DFT code (80 atoms): 190 s on 8 vCPUs (AMD EPYC).", "DD-RSH-CAM relaxation, with a search for lower states, in our DFT code, 6 runs (80 to 81 atoms): 142 to 4,437 s each on 8 vCPUs (AMD EPYC, Intel Xeon).", "DD-RSH-CAM band edges of the host in our DFT code (10 atoms): 16 s on 16 vCPUs (AMD EPYC).", "DD-RSH-CAM relaxation of the host's own cell in our DFT code (10 atoms): 128 s on 8 vCPUs (Intel Xeon).", "DD-RSH-CAM band edges of the host in our DFT code (10 atoms): 110 s on 8 vCPUs (Intel Xeon).", "DD-RSH-CAM relaxation, with a search for lower states, in our DFT code, 5 runs (80 to 81 atoms): 19 to 30 s each on one H200.", "HSE06 relaxation, with a search for lower states, in our DFT code, 2 runs (81 atoms): 14 to 26 s each on one H100.", "HSE06 single point, with a search for lower states, in our DFT code (81 atoms): 12 s on one H200.", "DD-RSH-CAM relaxation, with a search for lower states, in our DFT code, 2 runs (81 atoms): 25 to 34 s each on one H100.", "DD-RSH-CAM single point, with a search for lower states, in our DFT code (81 atoms): 26 s on one H200.", "HSE06 single point of a reference in our DFT code (2 atoms): 28 s on 8 vCPUs (AMD EPYC).", "r²SCAN single point, with a search for lower states, in our DFT code, 4 runs (80 to 81 atoms): 42 to 87 s each on 8 vCPUs (AMD EPYC, AMD EPYC 9755, Intel Xeon).", "r²SCAN single point of a reference in our DFT code (2 atoms): 6 s on 8 vCPUs (AMD EPYC).", "G₀W₀ of the host in our DFT code (10 atoms): 29 s on 16 vCPUs (Intel Xeon).", "G₀W₀ of a doped supercell in our DFT code, 4 runs (81 atoms): 26 to 94 s each on 16 vCPUs (AMD EPYC, Intel Xeon)."]}